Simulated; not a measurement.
{"case": "C in place of Si at the interface of NiSi(010) on Si(001)", "method": "The results below are calculated by density functional theory, and not measured. Each follows the name of its functional. The learned potential PET-MAD relaxed 251 starting structures. From its lowest and undistorted sites, r²SCAN in our DFT code (PAW, 500 eV, Gaussian smearing of 0.1 eV) relaxed 23 to 0.02 eV/Å on a shifted 3×3 k-mesh, and gave the listed sites' values on 6×6. The slab has a dipole correction. Its two ends are held, at the distance that PET-MAD's relaxation or else the clean cell gave, unless r²SCAN's stress across it was over 0.3 GPa and so reset that. HSE06, also in our DFT code, ran on the whole cell at r²SCAN's structures. Its value is its difference from r²SCAN on 4×4, added to r²SCAN's. Taking that on 3×3 instead moves the energies and shifts that are given by up to 0.04 eV. For 5 of HSE06's sites our DFT code warned that a state with a gap or unpaired electrons might lie lower, which wasn't pursued. Band edges are the bulk crystal's in the same functional, placed in the cell by the potential at its atoms. For the lower density, only each region's lowest site, and any undistorted rival of a distorted one, were relaxed again by r²SCAN in a wider cell, with spin where they had it and values on 3×3. The meshes leave a change of under about 0.03 eV between the densities unresolved. A site has spin only where a moment is given. Nothing has spin–orbit coupling.", "check_against_measurements": "This method failed its check against measurements: r²SCAN missed 14 segregation and partition energies at silicides and germanides by 0.46 eV (root mean square), against 0.28 eV for guessing zero, though nearly all of those rest on one study each and about half weren't at equilibrium. Its shifts at the lowest site missed 22 measured changes in the effective barrier, mostly at unknown densities of dopant, by 0.26 eV, against 0.29 eV for guessing no change, and had the right sign for only 11 of the 15 that were 0.1 eV or more. No measurement tested the segregation energy from the semiconductor's interior, which site is lowest, the barriers themselves, or any value in HSE06 or at the lower density.", "numerical_checks": "In 24 cases at contacts, r²SCAN single points in VASP came within 0.08 eV of our DFT code's for one segregation energy each and any shift, and a finer k-mesh moved those by up to 0.04 eV. A longer search found no lower site for that energy but for a form of Se in Si that only a dense sheet can take. A slab thinner by a fifth moved four dopants' energies at one contact by up to 0.07 eV from the semiconductor's interior and 0.13 eV from the metal's.", "limits": "This is one ordered interface at 0 K, with one dopant atom in each cell. It has no steps, dislocations, vacancies, clusters or second phases, which can dominate a real sample, and nothing tests whether so much of the dopant would dissolve.", "interface": "Calculated figures here are r²SCAN's, unless another method is named. NiSi (MnP type, space group Pnma, with a = 5.11, b = 3.35 and c = 5.57 Å before straining) is laid with its (010) face on Si(001), and its [0 0 1] direction along the semiconductor's [1 0 0]. The semiconductor has r²SCAN's own lattice, and the contact is strained to fit it, by −2.2% along that direction and +6.6% across it. This orientation was picked because it fits a small cell, and needn't be the one in which a real film grows. The Si ends in a plane of 4 Si. The next plane has 2 Si, and the one over it 4 Ni and 4 Si. At the interface, 2 Si lie off the contact's own sites, and are counted with it. The bonds from the semiconductor to the contact, up to 1.2 times the sum of the covalent radii, are 6 Si–Ni of 2.38 to 2.42 Å and 4 Si–Si of 2.37 to 2.39 Å. The slab has 29 Å of the semiconductor under 16 Å of the contact. The contact's far face is held on the strained crystal's sites, and is bare. Hydrogen closes every bond of the semiconductor's far face. The learned potential PET-MAD searched over where each crystal ends and how the two lie, with single atoms of Ni and Si added or removed, and r²SCAN relaxed 10 of its lowest structures. The lowest of those was taken. Short anneals with that potential then found no lower arrangement of the same atoms. The search may have missed a lower structure, and kept only abrupt ones, so any mixing or further reaction of the two crystals is left out. The structure wasn't compared with a measured one.", "definitions": "The segregation energy is that of the cell with C on the lowest site found at the interface, less that with it on the lowest found in one side's interior, both in place of Si. It is negative where the dopant prefers the interface, which reaches from about 3.8 Å under the boundary to 4.1 Å over it. The boundary is the height at which Si, below, meets NiSi. The energies in sites count from that lowest site at the interface. Every cell is neutral and has one dopant, so in an interior too the dopants form a sheet. Its carriers can pass to the other side, 1 to 2 nm away, so that reference isn't a bulk crystal's at a set Fermi level. The shift is the doped cell's barrier for electrons less the clean cell's, from the electrostatic potential at the deep atoms of each side, so that it includes any band bending in the first 1 to 2 nm. The barrier for holes changes by as much the other way. A barrier lies between the Fermi level and a band edge of bulk Si, and is negative where the Fermi level is in that band. C was also tried in place of Ni or as an interstitial, with DFT only where the potential put that near the lowest. Sites that replace different atoms are compared at the chemical potentials that the crystals Si and NiSi set.", "warnings": ["Some of these results are doubtful; see the notes after them."], "dopant_density_in_1e14_per_cm2": 1.69, "segregation_energy_eV": {"from the interior of Si": {"r2SCAN": -0.84, "HSE06": -0.82}, "from the interior of NiSi": {"r2SCAN": -2.59, "HSE06": -2.89}}, "electron_barrier_shift_eV": {"r2SCAN": 0.01, "HSE06": 0.01}, "lowest_site_at_the_interface": {"relaxed_in": "r2SCAN", "place": "the first atomic layer of NiSi", "sort": "in place of Si", "height_over_the_boundary_A": 0.6, "neighbours": "4 Si at 1.93 to 2.04 Å and 1 Ni at 2.18 Å", "replaces_atom": 103, "largest_move_of_another_atom_A": 0.7}, "partition_energy_eV": {"inside NiSi less inside Si": {"r2SCAN": 1.76, "HSE06": 2.07}}, "barriers_eV": {"r2SCAN": {"clean": {"for electrons": 0.51, "for holes": 0.27}, "doped": {"for electrons": 0.52, "for holes": 0.26}}, "HSE06": {"clean": {"for electrons": 0.69, "for holes": 0.46}, "doped": {"for electrons": 0.7, "for holes": 0.45}}}, "at_a_lower_density_in_r2SCAN": {"dopant_density_in_1e14_per_cm2": 0.84, "segregation_energy_eV": {"from the interior of Si": -0.77, "from the interior of NiSi": -2.66}, "electron_barrier_shift_eV": 0.02, "neighbours_at_the_interface": "4 Si at 1.92 to 2.04 Å and 1 Ni at 2.21 Å"}, "over_all_sorts_of_site_in_r2SCAN": {"lowest_sort": {"at the interface": "as an interstitial", "inside Si": "in place of Si", "inside NiSi": "in place of Ni"}, "segregation_energy_eV": {"from the interior of Si": -1.15, "from the interior of NiSi": -1.82}, "electron_barrier_shift_eV": -0.11}, "sites": [{"relaxed_in": "r2SCAN", "place": "the interior of Si", "sort": "in place of Si", "height_over_the_boundary_A": -15.3, "neighbours": "4 Si at 2.03 Å", "replaces_atom": 43, "counts_as_the_interface": false, "energy_eV": {"r2SCAN": 0.84, "HSE06": 0.82}}, {"relaxed_in": "r2SCAN", "place": "the seventh atomic layer of Si", "sort": "in place of Si", "height_over_the_boundary_A": -8.5, "neighbours": "4 Si at 2.02 to 2.03 Å", "replaces_atom": 48, "counts_as_the_interface": false, "energy_eV": {"r2SCAN": 0.82}}, {"relaxed_in": "r2SCAN", "place": "the third atomic layer of Si", "sort": "in place of Si", "height_over_the_boundary_A": -3.1, "neighbours": "4 Si at 1.99 to 2.04 Å", "replaces_atom": 79, "counts_as_the_interface": true, "energy_eV": {"r2SCAN": 0.67, "HSE06": 0.64}, "electron_barrier_shift_eV": {"r2SCAN": -0.05, "HSE06": -0.06}}, {"relaxed_in": "r2SCAN", "place": "the second atomic layer of Si", "sort": "in place of Si", "height_over_the_boundary_A": -1.8, "neighbours": "4 Si at 2.00 to 2.04 Å", "replaces_atom": 80, "counts_as_the_interface": true, "energy_eV": {"r2SCAN": 0.81}, "electron_barrier_shift_eV": {"r2SCAN": 0.02}}, {"relaxed_in": "r2SCAN", "place": "the first atomic layer of Si", "sort": "in place of Si", "height_over_the_boundary_A": -1.0, "neighbours": "3 Si at 1.81 to 1.90 Å", "replaces_atom": 81, "moved_off_that_site_A": 1.1, "counts_as_the_interface": true, "energy_eV": {"r2SCAN": 0.74}, "electron_barrier_shift_eV": {"r2SCAN": 0.01}}, {"relaxed_in": "r2SCAN", "place": "the interface", "sort": "as an interstitial", "height_over_the_boundary_A": -0.1, "neighbours": "4 Si at 1.85 to 1.91 Å", "largest_move_of_another_atom_A": 0.8, "counts_as_the_interface": true, "energy_eV": {"r2SCAN": -0.32, "HSE06": -0.37}, "electron_barrier_shift_eV": {"r2SCAN": -0.11, "HSE06": -0.14}}, {"relaxed_in": "r2SCAN", "place": "the first atomic layer of NiSi", "sort": "in place of Si", "height_over_the_boundary_A": 0.6, "neighbours": "4 Si at 1.93 to 2.04 Å and 1 Ni at 2.18 Å", "replaces_atom": 103, "largest_move_of_another_atom_A": 0.7, "counts_as_the_interface": true, "energy_eV": {"r2SCAN": 0.0, "HSE06": 0.0}, "electron_barrier_shift_eV": {"r2SCAN": 0.01, "HSE06": 0.01}}, {"relaxed_in": "r2SCAN", "place": "the interior of NiSi", "sort": "in place of Ni", "height_over_the_boundary_A": 8.1, "neighbours": "3 Si at 1.84 Å and 1 Ni at 1.97 Å", "replaces_atom": 131, "moved_off_that_site_A": 1.2, "counts_as_the_interface": false, "energy_eV": {"r2SCAN": 1.5}}, {"relaxed_in": "r2SCAN", "place": "the interior of NiSi", "sort": "in place of Si", "height_over_the_boundary_A": 9.7, "neighbours": "4 Ni at 1.97 to 2.09 Å", "replaces_atom": 137, "counts_as_the_interface": false, "energy_eV": {"r2SCAN": 2.59, "HSE06": 2.89}}], "change_in_an_electrons_potential_energy": {"about": "In r²SCAN, with the dopant on that lowest site: the median over the other atoms in slices of 4 Å, against the deep atoms of Si.", "height_over_the_boundary_A": [-29, -26, -22, -18, -14, -10, -6, -2, 2, 6, 10, 14, 16], "eV": [0.0, 0.0, 0.0, 0.0, 0.0, 0.0, 0.0, 0.04, 0.01, -0.01, -0.01, -0.01, -0.01]}, "structures": {"about": "Cartesian positions in Å, both relaxed in r²SCAN. The doped one has the lowest site at the interface, and began from PET-MAD's relaxed structure. Atoms count from 1.", "cell": [[7.6993, 0.0, 0.0], [0.0, 7.6993, 0.0], [0.0, 0.0, 59.3897]], "boundary_z": 36.74, "held_atoms": [1, 2, 9, 10, 17, 18, 25, 26, 33, 34, 35, 36, 37, 38, 39, 40, 147, 148, 149, 150, 151, 152, 153, 154, 171, 172, 173, 174, 175, 176, 177, 178], "clean": ["Si 3.556 3.858 7.799", "Si 3.904 5.784 9.083", "Si 5.825 1.932 10.444", "Si 5.786 3.856 11.804", "Si 0.011 0.006 13.166", "Si 0.012 1.930 14.528", "Si 1.937 5.778 15.891", "Si 1.935 0.003 17.253", "Si 3.557 0.009 7.796", "Si 3.905 1.933 9.083", "Si 5.825 5.782 10.444", "Si 5.786 0.007 11.805", "Si 0.011 3.855 13.166", "Si 0.012 5.779 14.528", "Si 1.937 1.929 15.890", "Si 1.935 3.853 17.253", "Si 7.407 3.858 7.796", "Si 0.055 5.782 9.083", "Si 1.975 1.932 10.444", "Si 1.937 3.856 11.805", "Si 3.861 0.006 13.166", "Si 3.862 1.930 14.528", "Si 5.786 5.778 15.890", "Si 5.784 0.003 17.253", "Si 7.406 0.008 7.799", "Si 0.055 1.934 9.083", "Si 1.975 5.782 10.444", "Si 1.936 0.007 11.805", "Si 3.861 3.855 13.166", "Si 3.862 5.780 14.528", "Si 5.786 1.929 15.891", "Si 5.784 3.853 17.253", "H 2.082 3.857 7.602", "H 4.118 3.859 6.424", "H 2.084 0.009 7.591", "H 4.127 0.008 6.425", "H 0.279 3.859 6.425", "H 5.935 3.858 7.588", "H 5.932 0.008 7.600", "H 0.270 0.008 6.425", "Si 3.859 3.852 18.615", "Si 3.857 5.776 19.977", "Si 5.782 1.925 21.340", "Si 5.781 3.850 22.701", "Si 0.006 -0.002 24.063", "Si 0.001 1.922 25.426", "Si 1.928 5.769 26.794", "Si 1.928 0.003 28.147", "Si 3.855 3.844 29.509", "Si 3.859 0.002 18.615", "Si 3.858 1.926 19.977", "Si 5.782 5.775 21.338", "Si 5.780 -0.001 22.702", "Si 0.005 3.848 24.064", "Si 0.007 5.772 25.425", "Si 1.929 1.922 26.781", "Si 1.926 3.838 28.152", "Si 3.848 -0.007 29.513", "Si 0.009 3.852 18.615", "Si 0.008 5.776 19.977", "Si 1.932 1.925 21.338", "Si 1.931 3.848 22.702", "Si 3.855 -0.002 24.064", "Si 3.857 1.923 25.425", "Si 5.779 5.772 26.781", "Si 5.776 7.688 28.152", "Si -0.002 3.842 29.513", "Si 0.010 0.002 18.615", "Si 0.008 1.926 19.977", "Si 1.932 5.774 21.340", "Si 1.931 0.001 22.701", "Si 3.856 3.848 24.063", "Si 3.851 5.772 25.426", "Si 5.778 1.919 26.794", "Si 5.778 3.852 28.147", "Si 0.005 -0.005 29.509", "Si 3.829 5.765 30.875", "Si 5.771 1.904 32.279", "Si 5.777 3.892 33.576", "Si 0.016 0.007 34.948", "Si 7.343 1.905 36.366", "Si 3.870 1.921 30.871", "Si 5.776 5.771 32.189", "Si 5.762 7.633 33.616", "Si 7.671 3.826 34.983", "Si 0.278 5.784 36.328", "Ni 5.711 1.511 38.063", "Ni 5.641 5.404 40.013", "Ni 7.067 2.993 39.952", "Ni 7.149 6.713 38.418", "Si 4.907 7.123 38.496", "Si 7.265 0.743 39.878", "Si 0.269 5.192 39.936", "Si 5.413 3.681 38.493", "Ni 5.702 1.501 41.604", "Ni 5.645 5.414 43.167", "Ni 7.077 2.988 43.218", "Ni 7.123 6.811 41.546", "Si 4.842 7.041 41.595", "Si 7.313 0.703 43.198", "Si 0.212 5.178 43.202", "Si 5.453 3.766 41.587", "Si 5.757 5.413 37.058", "Si 7.679 1.916 30.875", "Si 1.922 5.754 32.279", "Si 1.927 0.042 33.577", "Si 3.866 3.857 34.947", "Si 3.494 5.755 36.365", "Si 0.021 5.770 30.871", "Si 1.927 1.921 32.189", "Si 1.912 3.784 33.616", "Si 3.821 7.676 34.983", "Si 4.127 1.934 36.328", "Ni 1.861 5.361 38.063", "Ni 1.791 1.555 40.013", "Ni 3.217 6.843 39.952", "Ni 3.299 2.863 38.418", "Si 1.058 3.274 38.496", "Si 3.416 4.592 39.878", "Si 4.119 1.342 39.936", "Si 1.563 7.531 38.493", "Ni 1.852 5.351 41.604", "Ni 1.795 1.564 43.167", "Ni 3.227 6.838 43.218", "Ni 3.274 2.961 41.546", "Si 0.992 3.191 41.595", "Si 3.464 4.552 43.198", "Si 4.061 1.329 43.202", "Si 1.604 7.615 41.587", "Si 1.907 1.563 37.058", "Ni 1.836 5.368 44.813", "Ni 1.794 1.559 46.457", "Ni 3.224 6.838 46.417", "Ni 3.272 2.939 44.824", "Si 1.011 3.174 44.820", "Si 3.465 4.565 46.432", "Si 4.068 1.321 46.430", "Si 1.603 7.654 44.816", "Ni 1.843 5.353 48.039", "Ni 1.795 1.554 49.633", "Ni 3.222 6.834 49.646", "Ni 3.274 2.944 48.051", "Si 0.991 3.185 48.040", "Si 3.461 4.565 49.681", "Si 4.069 1.315 49.676", "Si 1.602 7.620 48.042", "Ni 1.846 5.352 51.273", "Ni 1.801 1.547 52.890", "Ni 3.231 6.826 52.890", "Ni 3.276 2.932 51.273", "Si 1.002 3.167 51.273", "Si 3.466 4.553 52.890", "Si 4.075 1.312 52.890", "Si 1.611 7.626 51.273", "Ni 5.685 1.518 44.813", "Ni 5.644 5.409 46.457", "Ni 7.074 2.988 46.417", "Ni 7.122 6.789 44.824", "Si 4.860 7.024 44.820", "Si 7.315 0.715 46.432", "Si 0.219 5.170 46.430", "Si 5.453 3.804 44.816", "Ni 5.693 1.503 48.039", "Ni 5.645 5.404 49.633", "Ni 7.072 2.984 49.646", "Ni 7.124 6.794 48.051", "Si 4.840 7.035 48.040", "Si 7.311 0.716 49.681", "Si 0.220 5.164 49.676", "Si 5.452 3.770 48.042", "Ni 5.695 1.502 51.273", "Ni 5.651 5.397 52.890", "Ni 7.080 2.977 52.890", "Ni 7.125 6.782 51.273", "Si 4.851 7.017 51.273", "Si 7.315 0.703 52.890", "Si 0.225 5.162 52.890", "Si 5.460 3.776 51.273"], "doped": ["Si 3.556 3.858 7.872", "Si 3.904 5.784 9.155", "Si 5.822 1.929 10.516", "Si 5.773 3.853 11.876", "Si -0.004 0.000 13.238", "Si -0.011 1.924 14.600", "Si 1.912 5.770 15.962", "Si 1.902 -0.005 17.324", "Si 3.557 0.009 7.869", "Si 3.905 1.933 9.155", "Si 5.822 5.779 10.516", "Si 5.774 0.003 11.876", "Si -0.004 3.850 13.238", "Si -0.010 5.773 14.600", "Si 1.912 1.920 15.962", "Si 1.902 3.844 17.324", "Si 7.407 3.858 7.869", "Si 0.055 5.782 9.156", "Si 1.973 1.929 10.516", "Si 1.924 3.853 11.877", "Si 3.846 0.000 13.238", "Si 3.840 1.924 14.600", "Si 5.761 5.770 15.963", "Si 5.752 -0.006 17.325", "Si 7.406 0.008 7.871", "Si 0.055 1.934 9.155", "Si 1.973 5.779 10.516", "Si 1.924 0.004 11.877", "Si 3.846 3.849 13.238", "Si 3.840 5.773 14.600", "Si 5.761 1.920 15.963", "Si 5.752 3.844 17.326", "H 2.082 3.857 7.674", "H 4.118 3.859 6.497", "H 2.084 0.009 7.663", "H 4.127 0.008 6.497", "H 0.279 3.859 6.498", "H 5.935 3.858 7.661", "H 5.932 0.008 7.672", "H 0.270 0.008 6.497", "Si 3.823 3.840 18.687", "Si 3.814 5.764 20.049", "Si 5.737 1.911 21.410", "Si 5.728 3.836 22.770", "Si -0.054 -0.019 24.137", "Si -0.064 1.906 25.497", "Si 1.861 5.750 26.855", "Si 1.858 -0.018 28.205", "Si 3.756 3.820 29.585", "Si 3.823 -0.009 18.687", "Si 3.814 1.914 20.050", "Si 5.737 5.761 21.408", "Si 5.727 -0.016 22.771", "Si -0.053 3.832 24.137", "Si -0.064 5.755 25.501", "Si 1.865 1.904 26.846", "Si 1.849 3.821 28.211", "Si 3.761 -0.024 29.586", "Si -0.025 3.840 18.687", "Si -0.033 5.765 20.049", "Si 1.887 1.911 21.415", "Si 1.878 3.835 22.777", "Si 3.803 -0.020 24.138", "Si 3.798 1.906 25.496", "Si 5.712 5.750 26.874", "Si 5.704 7.676 28.237", "Si -0.062 3.812 29.593", "Si -0.025 -0.009 18.687", "Si -0.034 1.914 20.050", "Si 1.887 5.761 21.414", "Si 1.878 -0.015 22.778", "Si 3.804 3.832 24.135", "Si 3.794 5.753 25.502", "Si 5.713 1.902 26.871", "Si 5.702 3.823 28.241", "Si -0.054 -0.023 29.578", "Si 3.744 5.746 30.943", "Si 5.674 1.885 32.287", "Si 5.703 3.847 33.590", "Si -0.181 -0.008 35.017", "Si 7.283 1.903 36.421", "Si 3.741 1.898 30.954", "Si 5.702 5.750 32.236", "Si 5.636 7.639 33.621", "Si 7.564 3.792 35.037", "Si -0.440 5.739 36.325", "Ni 5.627 1.711 38.075", "Ni 5.661 5.416 40.206", "Ni 7.030 3.023 39.894", "Ni 7.199 6.509 38.477", "Si 5.061 7.137 38.483", "Si 7.245 0.731 39.769", "Si 0.322 5.129 40.033", "Si 5.418 3.988 38.418", "Ni 5.748 1.491 41.578", "Ni 5.653 5.415 43.134", "Ni 7.101 2.975 43.228", "Ni 7.166 6.844 41.543", "Si 4.852 7.089 41.620", "Si 7.345 0.707 43.200", "Si 0.211 5.171 43.200", "Si 5.456 3.713 41.627", "C 5.612 5.564 37.311", "Si 7.626 1.885 30.962", "Si 1.839 5.739 32.354", "Si 1.825 -0.043 33.748", "Si 3.836 3.831 34.993", "Si 3.739 5.650 36.518", "Si -0.049 5.751 30.933", "Si 1.834 1.879 32.360", "Si 1.842 3.809 33.728", "Si 3.784 7.599 35.094", "Si 4.087 1.907 36.337", "Ni 1.998 5.284 38.205", "Ni 1.814 1.505 39.912", "Ni 3.300 6.886 39.930", "Ni 3.332 2.960 38.391", "Si 1.061 3.277 38.507", "Si 3.458 4.617 39.956", "Si 4.135 1.395 39.908", "Si 1.565 7.432 38.442", "Ni 1.882 5.364 41.651", "Ni 1.820 1.569 43.181", "Ni 3.244 6.851 43.230", "Ni 3.268 2.938 41.538", "Si 0.988 3.144 41.559", "Si 3.476 4.542 43.202", "Si 4.094 1.338 43.200", "Si 1.651 7.641 41.567", "Si 1.878 1.554 37.115", "Ni 1.843 5.370 44.790", "Ni 1.805 1.563 46.468", "Ni 3.237 6.834 46.403", "Ni 3.292 2.937 44.836", "Si 1.028 3.172 44.830", "Si 3.475 4.567 46.430", "Si 4.078 1.317 46.436", "Si 1.614 7.662 44.820", "Ni 1.854 5.355 48.040", "Ni 1.800 1.553 49.628", "Ni 3.226 6.835 49.648", "Ni 3.283 2.947 48.053", "Si 0.999 3.192 48.043", "Si 3.466 4.567 49.683", "Si 4.074 1.314 49.674", "Si 1.611 7.616 48.040", "Ni 1.846 5.352 51.273", "Ni 1.801 1.547 52.890", "Ni 3.231 6.826 52.890", "Ni 3.276 2.932 51.273", "Si 1.002 3.167 51.273", "Si 3.466 4.553 52.890", "Si 4.075 1.312 52.890", "Si 1.611 7.626 51.273", "Ni 5.704 1.519 44.831", "Ni 5.658 5.405 46.459", "Ni 7.083 2.993 46.424", "Ni 7.135 6.788 44.817", "Si 4.882 7.024 44.816", "Si 7.327 0.714 46.433", "Si 0.235 5.174 46.423", "Si 5.471 3.809 44.809", "Ni 5.701 1.501 48.041", "Ni 5.649 5.405 49.633", "Ni 7.078 2.984 49.645", "Ni 7.132 6.794 48.051", "Si 4.845 7.032 48.038", "Si 7.315 0.714 49.682", "Si 0.224 5.167 49.675", "Si 5.459 3.771 48.046", "Ni 5.695 1.502 51.273", "Ni 5.651 5.397 52.890", "Ni 7.080 2.977 52.890", "Ni 7.125 6.782 51.273", "Si 4.851 7.017 51.273", "Si 7.315 0.703 52.890", "Si 0.225 5.162 52.890", "Si 5.460 3.776 51.273"]}, "notes_on_the_results": {"warnings": ["At the interface r²SCAN puts C 0.32 eV lower as an interstitial, so the main values aren't those of its lowest site.", "Inside NiSi, r²SCAN puts C 1.09 eV lower in place of Ni, so the main value from there isn't counted from its lowest site."]}, "run_times": ["r²SCAN relaxation in our DFT code, 30 runs (178 to 356 atoms): 201 to 511 s each on 16 vCPUs (AMD EPYC, Intel Xeon).", "search of the dopant's sites with the learned potential PET-MAD (178 atoms): 870 s on 16 vCPUs (AMD EPYC).", "r²SCAN single point in our DFT code, 27 runs (2 to 179 atoms): 3 to 638 s each on 16 vCPUs (AMD EPYC).", "HSE06 single point in our DFT code, 6 runs (178 to 179 atoms): 590 to 1,348 s each on 60 vCPUs (AMD EPYC, Intel Xeon).", "HSE06 single point in our DFT code, 6 runs (178 to 179 atoms): 417 to 577 s each on 32 vCPUs (AMD EPYC).", "HSE06 single point in our DFT code (2 atoms): 7 s on 16 vCPUs (AMD EPYC).", "r²SCAN relaxation in our DFT code, 4 runs (356 atoms): 330 to 507 s each on 32 vCPUs (AMD EPYC).", "r²SCAN single point in our DFT code, 5 runs (356 atoms): 265 to 387 s each on 32 vCPUs (AMD EPYC).", "r²SCAN band edges of a bulk crystal in our DFT code, 2 runs (2 atoms): 5 s each on 16 vCPUs (AMD EPYC).", "HSE06 band edges of a bulk crystal in our DFT code (2 atoms): 7 s on 16 vCPUs (AMD EPYC)."]}